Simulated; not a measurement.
{"formula": "NaCuZnF6", "space_group": "P-31c", "property": "magnetic ground state among collinear orders", "method": {"name": "r²SCAN", "program": "dft", "known_error": "On insulators without a U in our tests, it told rightly whether a magnet has a net moment or is an antiferromagnet in 124 of 135, missed measured ordered moments by 0.4 μB on average, and gave an order to 9 of 22 that really have none. Its competing phases and elements may have used any of our builds. Put on one zero, their energies agreed within 0.13 meV per atom in nine of ten, but about one magnetic run in fifty ended in another state."}, "notes": ["The moments are spins alone, and a site's is that within a sphere whose radius is about 0.4 of its atom's shortest bond."], "caution": "Some of these results are doubtful; see the notes after them.", "structure": {"cell": {"a": 5.174, "c": 9.628}, "sites": [["Na", "2b", 0, 0, 0], ["Cu", "2c", "1/3", "2/3", 0.25], ["Zn", "2d", "2/3", "1/3", 0.25], ["F", "12i", 0.0198, 0.3719, 0.1411]], "relaxed_in": "r²SCAN", "starting_structure": "a calculated one from the Alexandria database"}, "values": {"magnetic_order": "ferromagnetic", "kind_of_order_is_decided_in_this_method": false, "net_moment_μB_per_formula_unit": 2.0, "magnetisation_T": 0.21, "site_moments_μB": {"Cu": 1.21, "F": 0.13}, "list_of_orders": [{"order": "parallel spins", "energy_meV_per_magnetic_atom": 0}, {"order": "spins opposed in none of the Cu–Cu pairs at 5.17 Å and half at 5.67 Å", "energy_meV_per_magnetic_atom": 0.2}, {"order": "spins opposed in none of the Cu–Cu pairs at 5.17 Å and all at 5.67 Å", "energy_meV_per_magnetic_atom": 0.4}, {"order": "spins opposed in 2/3 of the Cu–Cu pairs at 5.17 Å and 1/3 at 5.67 Å", "energy_meV_per_magnetic_atom": 0.5}]}, "ground_state": {"method": "r²SCAN", "program": "dft", "energy_above_hull_meV_per_atom": 0}, "notes_on_the_results": {"notes": ["By their coarse meshes of k-points, the list's energies can be several meV off.", "The lowest orders that were compared lie within 1 meV per magnetic atom of each other, so in this method the crystal would order only below about 10 K, if at all, unless other pairs of spins couple more strongly.", "The magnetic order is undecided, since the lowest states are too close to rank with confidence. One of them has opposed spins and no net moment, and the values are for another.", "This is the lowest state found from seven collinear starts. The list's distances and energies, per Cu, are from rougher runs with fewer k-points, on the structure relaxed from parallel spins. The list leaves out further states, from +0.6 up.", "Without a U, the gap in r²SCAN of a compound with moments on an open d shell can be several times too narrow."]}}